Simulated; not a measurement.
{"formula": "YTa2Ru3", "space_group": "P4/mmm", "property": "relaxed structure and formation energy", "method": {"name": "r²SCAN", "program": "dft", "known_error": "On alloys and other crystals with few anions or none in our tests, it missed measured formation enthalpies by 0.05 eV per atom and volumes by 1.5% on average. Its competing phases and elements may have used any of our builds. Put on one zero, their energies agreed within 0.13 meV per atom in nine of ten, but about one magnetic run in fifty ended in another state."}, "notes": ["A learned potential took the relaxation's first steps, and DFT finished it. No distortion of lower symmetry was looked for, except any that an order of spins or orbitals brings, so the crystal may be unstable against one.", "The values with spin–orbit coupling rest on a further run, with no atom moved and the spins started along c. All the others leave it out.", "The hull is built from a list of measured and predicted phases of these elements, in the same method. Most of those were relaxed by a learned potential and then loosely by DFT, which in a few left the potential's cell as it was.", "In our tests the cohesive energies of 22 transition metals missed by 0.4 eV per atom on average, and a compound carries its elements' errors in proportion.", "The states at the Fermi level are averaged over about 0.1 eV.", "A label such as Ru1 counts that element's sites, in the structure's order.", "The formation energy is relative to hcp Y (ferromagnetic in r²SCAN, unlike the real metal; the moments lower that metal by about 40 meV per Y atom), bcc Ta and hcp Ru.", "Our list of phases has no other structure of this formula, so none was compared.", "r²SCAN can give a metal moments that are too large, or that the real one lacks, and can choose the wrong order."], "structure": {"cell": {"a": 3.16, "c": 10.363}, "sites": [["Y", "1a", 0, 0, 0], ["Ta", "2g", 0, 0, 0.3407], ["Ru", "1d", 0.5, 0.5, 0.5], ["Ru", "2h", 0.5, 0.5, 0.2063]], "relaxed_in": "r²SCAN", "before_relaxation": {"source": "a calculated one from the Open Quantum Materials Database", "space_group": "P4/mmm", "cell": {"a": 3.17, "c": 10.405}, "sites": [["Y", "1a", 0, 0, 0], ["Ta", "2g", 0, 0, 0.3401], ["Ru", "1d", 0.5, 0.5, 0.5], ["Ru", "2h", 0.5, 0.5, 0.2037]]}}, "values": {"formation_energy_eV_per_atom": -0.456, "energy_above_hull_meV_per_atom": 0, "cohesive_energy_eV_per_atom": 6.94, "band_gap_eV": 0.0, "states_at_fermi_level_per_eV_per_atom": 0.3, "unenhanced_sommerfeld_coefficient_mJ_per_K2_per_mol_of_atoms": 0.7, "density_g_per_cm3": 12.1, "volume_Å3_per_atom": 17.24, "magnetic_order": "antiferromagnetic", "kind_of_order_is_decided_in_this_method": true, "net_moment_μB_per_formula_unit": 0.0, "formation_energy_with_spin_orbit_eV_per_atom": -0.462, "band_gap_with_spin_orbit_eV": 0.0, "states_at_fermi_level_with_spin_orbit_per_eV_per_atom": 0.3, "dimensions_of_bonding": 3, "is_polar": false, "nearest_neighbours_Å": {"Ta–Ru": 2.63, "Y–Ru": 3.09}, "neighbours": {"Y": "8 Ru at 3.09 Å, 4 Y at 3.16 Å and 2 Ta at 3.53 Å", "Ta": "8 Ru (4 at 2.63 and 4 at 2.78 Å), 5 Ta (4 at 3.16 and 1 at 3.30 Å) and 1 Y at 3.53 Å", "Ru1": "8 Ta at 2.78 Å and 6 Ru (2 at 3.04 and 4 at 3.16 Å)", "Ru2": "4 Ta at 2.63 Å, 5 Ru (1 at 3.04 and 4 at 3.16 Å) and 4 Y at 3.09 Å"}, "lowest_mixture_of_other_formulas": [{"formula": "YTaRu2", "space_group": "P4/mmm", "share_of_atoms": 0.667, "formation_energy_eV_per_atom": -0.458, "structure_is_from": "OQMD"}, {"formula": "TaRu", "space_group": "P2/m", "share_of_atoms": 0.333, "formation_energy_eV_per_atom": -0.429, "structure_is_from": "our own calculations"}], "energy_above_that_mixture_meV_per_atom": -8}, "notes_on_the_results": {"notes": ["The relaxed crystal is itself among the listed phases, one from OQMD.", "Its electrons could fill whole bands, but these overlap the next by at least 0.94 eV."]}, "run_times": {"relaxation_and_ground_state": ["The learned potential PET-MAD, first guess at the structure, which DFT may not use (6 atoms): 14 s on 4 vCPUs (Intel Xeon).", "r²SCAN single point, 18 runs: from 6 s (6 atoms, 324 k-points, light settings) to 43 s (12 atoms, 192 k-points, spin-polarised, light settings) on 4 vCPUs (AMD EPYC), summing to 6.9 min.", "r²SCAN single point (12 atoms, 484 k-points, spin-polarised): 16 s on 16 vCPUs (AMD EPYC).", "r²SCAN relaxation, 3 runs (spin-polarised): from 7 s (6 atoms, 968 k-points, 4 steps) to 22 s (12 atoms, 484 k-points, 5 steps) on 16 vCPUs (AMD EPYC), summing to 40 s.", "r²SCAN single point with band energies (12 atoms, 484 k-points, bands at 126 k-points, spin-polarised): 26 s on 16 vCPUs (AMD EPYC).", "r²SCAN single point with density of states (12 atoms, 98 k-points, 784-point k-mesh for the density of states, spin-polarised): 16 s on 16 vCPUs (AMD EPYC).", "r²SCAN+SOC single point with density of states (12 atoms, 98 k-points, 784-point k-mesh for the density of states): 38 s on 16 vCPUs (AMD EPYC).", "Together these used 65 vCPU-minutes."]}}